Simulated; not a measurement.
{"formula": "Bi6WO12", "space_group": "R-3", "property": "band gap", "method": {"name": "HSE06, without phonons or spin–orbit coupling, but for the values that name the coupling", "program": "dft", "known_error": "In our tests on 25 oxides of early transition metals to which it gave 2 to 4 eV, HSE06 missed the measured gap, mostly an edge of absorption, by 0.4 eV on average, and was usually too wide."}, "notes": ["The change that spin–orbit coupling makes to the gap is from HSE06 made self-consistent with it.", "Coordinates of k are in the reciprocal axes of the conventional cell."], "values": {"band_gap_eV": 3.42, "gap_type": "indirect", "valence_top_at": "zone-boundary point k = (0, 1, 0.5)", "conduction_bottom_at": "zone-boundary point k = (0.5, 0, 0.5)", "least_direct_gap_eV": 3.67, "least_direct_gap_at": "zone-boundary point k = (0.5, 0.5, 0)", "band_gap_with_spin_orbit_eV": 2.83, "least_direct_gap_with_spin_orbit_eV": 3.18}, "structure": {"cell": {"a": 10.446, "c": 9.353}, "sites": [["Bi", "18f", 0.0466, 0.2374, 0.6599], ["W", "3a", 0, 0, 0], ["O", "18f", 0.041, 0.1686, 0.8835], ["O", "18f", 0.0394, 0.1994, 0.3861]], "relaxed_in": "r²SCAN", "starting_structure": "a calculated one from the Alexandria database"}, "ground_state": {"method": "r²SCAN", "program": "dft", "energy_above_hull_meV_per_atom": 13, "band_gap_eV": 2.71, "band_gap_with_spin_orbit_eV": 2.18, "magnetic_order": "none"}, "run_times": {"this_property": ["HSE06 single point with band energies, 2 runs (19 atoms): 98 s (3×3×3 k-mesh, bands at 3 k-points) and 1.9 min (54 k-points, bands at 4 k-points) on 16 vCPUs.", "HSE06+SOC single point with band energies (19 atoms, 3×3×3 k-mesh, bands at 3 k-points): 2.6 min on 32 vCPUs (AMD EPYC).", "Together these used 2.4 vCPU-hours."]}}